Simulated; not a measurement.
{"formula": "Cu2TiSb", "space_group": "P4/mmm", "property": "plasma frequency and Fermi velocity", "method": {"name": "r²SCAN", "program": "The DFT code and BoltzTraP2 26.3.1", "known_error": "In our tests on 28 metals, its plasma frequencies missed the measured ones by 13% in the median and were mostly too high, most of all in the magnets Fe and FeSn, at 1.7 and 2.6 times the measured."}, "notes": ["BoltzTraP2 interpolated the bands from 294 irreducible k-points. The sums over the Fermi surface are at 300 K, without spin–orbit coupling. The plasma frequency is Drude's, unscreened. All electrons are taken to have one mean free path λ, which isn't calculated. Correlations that make electrons heavier are left out."], "values": {"plasma_frequency_eV": 4.32, "rms_fermi_velocity_1e5_m_per_s": 5.08, "resistivity_times_mean_free_path_1e-16_ohm_m2": 13.9, "lowest_plasma_frequency_eV": 3.64, "highest_plasma_frequency_eV": 4.62, "resistivity_times_mean_free_path_along_best_axis_1e-16_ohm_m2": 12.0, "resistivity_times_mean_free_path_along_worst_axis_1e-16_ohm_m2": 20.3}, "structure": {"cell": {"a": 3.905, "c": 4.015}, "sites": [["Cu", "2e", 0, 0.5, 0.5], ["Ti", "1a", 0, 0, 0], ["Sb", "1c", 0.5, 0.5, 0]], "relaxed_in": "r²SCAN", "starting_structure": "a calculated one from the Alexandria database"}, "ground_state": {"method": "r²SCAN", "program": "dft", "energy_above_hull_meV_per_atom": 120, "magnetic_order": "none"}, "notes_on_the_results": {"notes": ["The plasma frequency is 4.62 eV in the ab plane and 3.64 along c, with a root mean square of 4.32. On their own k-mesh, these sums have 0.42 states per eV and atom at the Fermi level.", "The resistivity times λ is 12.0 × 10⁻¹⁶ Ω m² in the ab plane and 20.3 along c, with a harmonic mean of 13.9."]}, "run_times": {"this_property": ["r²SCAN single point with band energies, 3 runs (4 atoms, 686 k-points): from 10 s (bands at 128 k-points) to 12 s (bands at 294 k-points) on 4 vCPUs (AMD EPYC), summing to 33 s.", "BoltzTraP2, band interpolation and Boltzmann transport, 2 runs (4 atoms, 3 bands): 8 s (128 irreducible k-points) and 8 s (294 irreducible k-points) on 4 vCPUs (Intel Xeon).", "Together these used 3.3 vCPU-minutes."]}}